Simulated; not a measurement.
{"formula": "Tb4Sb3", "space_group": "I-43d", "property": "relaxed structure and formation energy", "method": {"name": "r²SCAN+rVV10", "program": "our DFT code", "known_error": "On compounds with a large volume per atom in our tests, it missed measured formation enthalpies by 0.06 eV per atom and volumes by 1.7% on average. Its competing phases and elements may have used one too. Put on one zero, their energies agreed within 0.13 meV per atom in nine of ten, but about one magnetic run in fifty ended in another state."}, "notes": ["A learned potential took the relaxation's first steps, and DFT finished it. No distortion of lower symmetry was looked for, except any that an order of spins or orbitals brings, so the crystal may be unstable against one.", "The values with spin–orbit coupling rest on a further run, with no atom moved. All the others leave it out. The coupling's change in the states at the Fermi level is from a coarse mesh of k-points, which in our tests left it up to 0.06 per eV per atom off.", "The hull is built from a list of measured and predicted phases of these elements, in the same method. Most of those were relaxed by a learned potential and then loosely by DFT, which in a few left the potential's cell as it was.", "The states at the Fermi level are averaged over about 0.1 eV.", "Our list of phases has no other structure of this formula, so none was compared.", "Tb is calculated as trivalent, with its 4f electrons held in the core, so their moment and levels are left out. Its PAW file is pslibrary's, regenerated with an added f projector that was set by agreement with VASP.", "Its values with spin–orbit coupling are our DFT code's without it, plus the changes that VASP finds in r²SCAN, since our DFT code can't add it with our PAW files that hold 4f electrons in the core."], "structure": {"cell": {"a": 9.162}, "sites": [["Tb", "16c", 0.0718, 0.0718, 0.0718], ["Sb", "12a", 0.375, 0, 0.25]], "relaxed_in": "r²SCAN+rVV10", "before_relaxation": {"source": "a measured one from the Crystallography Open Database", "space_group": "I-43d", "cell": {"a": 9.159}, "sites": [["Tb", "16c", 0.074, 0.074, 0.074], ["Sb", "12a", 0.375, 0, 0.25]]}}, "values": {"formation_energy_eV_per_atom": -1.214, "energy_above_hull_meV_per_atom": 31, "band_gap_eV": 0.0, "states_at_fermi_level_per_eV_per_atom": 0.92, "unenhanced_sommerfeld_coefficient_mJ_per_K2_per_mol_of_atoms": 2.18, "density_g_per_cm3": 8.65, "volume_Å3_per_atom": 27.46, "magnetic_order_without_4f_moments": "none", "formation_energy_with_spin_orbit_eV_per_atom": -1.212, "band_gap_with_spin_orbit_eV": 0.0, "states_at_fermi_level_with_spin_orbit_per_eV_per_atom": 0.95, "dimensions_of_bonding": 3, "is_polar": false, "nearest_neighbours_Å": {"Tb–Sb": 3.06}, "neighbours": {"Tb": "6 Sb (3 at 3.06 and 3 at 3.29 Å) and 3 Tb at 3.52 Å", "Sb": "8 Tb (4 at 3.06 and 4 at 3.29 Å)"}, "lowest_mixture_of_other_formulas": [{"formula": "Tb5Sb3", "space_group": "P6_3/mcm", "share_of_atoms": 0.571, "formation_energy_eV_per_atom": -1.127, "structure_is_from": "the Materials Project"}, {"formula": "TbSb", "space_group": "Fm-3m", "share_of_atoms": 0.429, "formation_energy_eV_per_atom": -1.404, "structure_is_from": "the Materials Project"}], "energy_above_that_mixture_meV_per_atom": 31}, "measured": ["Measured at an unlisted temperature: a = 9.159 Å (Hohnke and Parthé, Acta Crystallographica 21, 435, 1966; COD 2310912). The relaxed volume is 0.1% larger. In the measured cell, the relaxed fractional coordinates put every atom within 0.04 Å of its measured place.", "Measured: volume 27.44 Å³/atom (diffraction)."], "notes_on_the_results": {"notes": ["The formation energy is relative to hcp Tb (with weak ferromagnetic 5d moments in r²SCAN+rVV10; another order or stacking of that metal may lie slightly lower) and rhombohedral Sb.", "The relaxed crystal is itself among the listed phases, one from the Materials Project, and the Materials Project or the COD lists a sample in its space group.", "Formation energies here have false steps from one lanthanide to the next. The energy above the hull mostly cancels these steps. These calculations overstate the lanthanides' contraction. In our r²SCAN tests against measured cells, insulators' volumes were typically 2% too large with Pr or Nd and 1 to 2% too small with Dy to Tm, against 0.5% too large with Y, La or Lu.", "No lower state came from starting with parallel or opposed spins. The first, coarse run had moments, which died in the relaxation.", "In r²SCAN+rVV10 the crystal came out without moments, but a metal with much Tb can have a lower state with weak 5d moments, as the element has. Its formation energy, and any height above the hull, would then be slightly too high."]}, "run_times": {"relaxation_and_ground_state": ["Our DFT code, r²SCAN+rVV10 single point, 7 runs (14 atoms): from 16 s (5×5×5 k-mesh, light settings) to 57 s (5×5×5 k-mesh, spin-polarised, light settings) on 4 vCPUs (AMD EPYC), summing to 4.0 min.", "Our DFT code, r²SCAN+rVV10 single point, 8 runs (spin-polarised, light settings): from 12 s to 23 s (both of those: 14 atoms, 5×5×5 k-mesh) on 16 vCPUs (AMD EPYC), summing to 2.5 min.", "Our DFT code, r²SCAN+rVV10 relaxation, 2 runs (14 atoms, 5×5×5 k-mesh, spin-polarised, 4 steps): 26 to 27 s each on 16 vCPUs (AMD EPYC).", "Our DFT code, r²SCAN+rVV10 single point with band energies (14 atoms, 5×5×5 k-mesh, bands at 39 k-points): 15 s on 16 vCPUs (AMD EPYC)."]}}